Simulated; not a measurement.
{"formula": "SrCaLaBiO6", "space_group": "Pc", "property": "surface energy and band edges", "of": {"face": "(1 0 -1)", "terminations": ["O, with O at 0.11 Å and O at 0.67 Å beneath it as cut", "O, with O at 0.19 Å and O at 0.49 Å beneath it as cut"]}, "method": {"name": "r²SCAN on a slab, with HSE06 for the band edges that are marked so", "program": "dft", "known_error": "We haven't tested such a face's values against measurement."}, "notes": ["The cut breaks 5.9 La–O (2.39 to 2.77 Å), 5.9 Sr–O (2.49 to 2.85 Å), 3.9 Bi–O (2.09 to 2.10 Å) and 3.9 Ca–O (2.32 Å) bonds per nm², for the two new faces together.", "The slab's two sides differ, so its energy and stress are their means, and any pair of numbers is in the order of the terminations.", "The slab is bare and stoichiometric. A learned potential (PET-OMat) chose its cut and starting positions, from which r²SCAN relaxed it, with its middle held. A reconstruction may have been missed.", "The remaining notes are on the crystal's structure and ground state.", "The gap in r²SCAN is typically 20 to 30% too narrow, by our tests."], "caution": "Some of these results are doubtful; see the notes after them.", "values": {"mean_surface_energy_J_per_m2": 1.14, "ionisation_energy_eV": null, "electron_affinity_eV": null, "mean_tensile_surface_stress_averaged_over_directions_N_per_m": 1.1, "outer_atoms_move_out_from_slab_middle_A": [{"O": -0.29}, {"O": -0.38}]}, "structure": {"cell": {"a": 5.848, "b": 6.068, "c": 10.244, "beta": 124.91}, "sites": [["Sr", "2a", 0, 0.2026, 0], ["Ca", "2a", 0.2636, 0.2455, 0.7499], ["La", "2a", 0.5267, 0.3075, 0.497], ["Bi", "2a", 0.7635, 0.2472, 0.2504], ["O", "2a", 0.1213, 0.2057, 0.4868], ["O", "2a", 0.4259, 0.301, 0.013], ["O", "2a", 0.5271, 0.0657, 0.3085], ["O", "2a", 0.632, 0.474, 0.8147], ["O", "2a", 0.8737, 0.0463, 0.6877], ["O", "2a", 0.9993, 0.4439, 0.201]], "relaxed_in": "r²SCAN", "starting_structure": "a calculated one from the Materials Project", "slab": {"atoms": 60, "thickness_A": 17.5, "surface_cell": {"a": 6.07, "b": 8.4, "gamma": 90.0}}}, "ground_state": {"method": "r²SCAN", "program": "dft", "energy_above_hull_meV_per_atom": 0, "magnetic_order": "none"}, "notes_on_the_results": {"notes": ["Once relaxed, the slab seems to have an electric field inside, which tilts its levels from one face to the other. So its levels are unreliable, and aren't given as values.", "Relaxing forms new La–O bonds of 2.14 Å in place of severed ones.", "The surface stress isn't converged with thickness: a thinner slab gives 0.7 N/m.", "The values leave out spin–orbit coupling, which takes the crystal's gap from 2.92 to 2.95 eV, and can move both band edges."]}, "run_times": {"this_property": ["The learned potential PET-OMat, first guess at the structure, which DFT may not use (20 atoms): 9 s on 4 vCPUs (Intel Xeon).", "The learned potential PET-OMat, screening and relaxations of candidate slabs, 4 runs (at most 128 atoms): from 1.9 min (1 face) to 13 min (14 faces) on 16 vCPUs (AMD EPYC), summing to 21 min.", "r²SCAN relaxation in a fixed cell, 9 runs (cell with vacuum): from 18 s (40 atoms, 6 k-points, 6 steps) to 9.5 min (120 atoms, 24 k-points, 9 steps) on 16 vCPUs, summing to 22 min.", "r²SCAN single point, 19 runs: from 13 s (40 atoms, 24 k-points) to 35 min (120 atoms, 45 k-points, cell with vacuum) on 16 vCPUs, summing to 70 min.", "r²SCAN single point, 6 runs: from 22 s (20 atoms, 48 k-points) to 61 s (40 atoms, 6 k-points, cell with vacuum) on 4 vCPUs (AMD EPYC), summing to 3.4 min.", "r²SCAN single point with band energies, 4 runs (cell with vacuum): from 59 s (60 atoms, 12 k-points, bands at 29 k-points) to 9.3 min (120 atoms, 45 k-points, bands at 17 k-points) on 16 vCPUs, summing to 13 min.", "r²SCAN single point with band energies, 2 runs (20 atoms, bands at 1 k-point): 17 s (24 k-points) and 20 s (36 k-points) on 4 vCPUs (AMD EPYC).", "HSE06 single point with band energies (20 atoms, 36 k-points, bands at 6 k-points): 40 s on 16 vCPUs (AMD EPYC 9R45).", "HSE06 single point, 4 runs (cell with vacuum): from 39 s (40 atoms, 4 k-points) to 8.3 min (80 atoms, 8 k-points) on 16 vCPUs (AMD EPYC), summing to 11 min.", "Together these used 37 vCPU-hours.", "These runs were for 5 cuts of its faces together."]}}